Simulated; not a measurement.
{"formula": "OsCl4", "space_group": "Cmmm", "property": "refractive index and optical absorption", "method": {"name": "r²SCAN+rVV10 by independent particles, moved to HSE06's gap, without excitons, local fields, phonons or spin–orbit coupling", "program": "dft", "known_error": "We have no test on magnets, and in our tests on 54 other crystals with direct gaps over 1.2 eV, it missed the refractive index measured below the gap by 3% on average."}, "notes": ["Spin–orbit coupling, which is left out, may change the gap and this spectrum.", "The onsets share the error of HSE06's gap. In our one test on a magnet of a 4d or 5d metal HSE06's gap was about 2 eV wider than the measured one, and in 44 magnetic insulators of 3d metals it missed by 0.7 eV on average.", "The remaining notes are on the crystal's structure and ground state.", "Without a U, the gap in r²SCAN+rVV10 of a compound with moments on an open d shell can be several times too narrow.", "The magnetic orders were compared without spin–orbit coupling, which is strong on Os, and can change which is lowest.", "r²SCAN+rVV10 can choose the wrong magnetic order, or give one to a crystal that really has none."], "caution": "Some of these results are doubtful; see the notes after them.", "values": {"refractive_index_at_long_wavelengths": 2.29, "electronic_permittivity": 5.24, "refractive_index_at_589_nm": 2.57, "refractive_index_at_589_nm_by_polarisation": {"along a": 2.92, "along b": 2.23, "along c": 2.5}, "birefringence_at_long_wavelengths": 0.427, "birefringence_at_589_nm": 0.686, "abbe_number": null, "onset_of_direct_absorption_at_1_per_μm_eV": 2.17, "onset_above_band_gap_eV": 0.23, "onset_of_direct_absorption_at_10_per_μm_eV": 2.57, "direct_absorption_at_589_nm_per_μm": 0.039, "efficiency_of_an_ideal_solar_cell_0.5_μm_thick_by_direct_absorption_percent": 15.9}, "structure": {"cell": {"a": 7.949, "b": 8.169, "c": 3.585}, "sites": [["Os", "2a", 0, 0, 0], ["Cl", "4g", 0.2846, 0, 0], ["Cl", "4j", 0, 0.1911, 0.5]], "relaxed_in": "r²SCAN+rVV10", "starting_structure": "a calculated one from the Materials Project"}, "ground_state": {"method": "r²SCAN+rVV10", "program": "dft", "energy_above_hull_meV_per_atom": 0, "magnetic_order": "antiferromagnetic"}, "notes_on_the_results": {"notes": ["Every transition is moved up by 1.09 eV, which makes the least direct gap 2.09 eV, as in HSE06. The band gap in HSE06 is 1.94 eV, and without phonons nothing is absorbed between the two.", "The transition across r²SCAN+rVV10's least direct gap is forbidden or nearly so: its Kane energy 2|p|²/m is under 0.01 eV. The first transition at that point whose mean Kane energy is 1 eV or more lies 1.55 eV higher.", "Some polarisation reaches 1 per μm at 2.14 eV, and at 2.49 eV all of them do, a spread of 0.35 eV. By axis, it is first reached at 2.14 eV along a, 2.49 eV along b and 2.42 eV along c.", "Up to 9 eV, the mean ε₂, smoothed, has peaks of 3.2 at 2.7 eV, 8.1 at 3.7 eV, 3.5 at 4.9 eV and 4.5 at 6.8 eV.", "Light of 589 nm lies above the direct gap, so the index there is the real part of a complex one, which we haven't tested and which can change fast with the wavelength. The mean index rises by 0.5133 from 656 to 486 nm, for an Abbe number of 3.1, which doesn't count, since the crystal absorbs at or near those wavelengths.", "Sunlight (AM1.5G) offers 16.0 mA/cm² above the band gap of 1.94 eV, of which a film 500 nm thick on a mirror, with no reflection at its front, absorbs 10.6 by direct transitions. With only the radiative loss of a perfect absorber with that gap, a film's efficiency would be 15.9%. That is as uncertain as the absorption near the edge.", "The shift exceeds the gap that it corrects, so the strength of the absorption near the edge is uncertain. Where that absorption is strong, the index is uncertain too, even at long wavelengths. In a magnet one shift for all transitions is crude, and those within an ion's own shell, which colour many such crystals, are missing. Local fields would lower the index and the absorption most for light polarised perpendicular to its chains. If p, d or f levels of Os form a band edge, spin–orbit coupling mixes them, which can brighten a weak or forbidden transition, though not one that parity forbids, and can shrink the spread between polarisations.", "The remaining notes are on the crystal's structure and ground state.", "Learned potentials relaxed some other structures of this formula and put them higher, and DFT didn't calculate them, so one may still be lower.", "By the formula's charges, its Os has four 5d electrons, and in an octahedron spin–orbit coupling usually leaves such an ion with no moment (J = 0). So the real crystal may well have no moments on Os, and no order of them. In our tests K₂OsBr₆ and Ba₂YIrO₆ kept their moments even with the coupling, though both are really non-magnetic (Warzanowski et al., doi:10.1103/PhysRevB.108.125120, 2023; and Hammerath et al., arXiv:1707.06027, 2017)."]}, "run_times": {"this_property": ["HSE06 single point with band energies (10 atoms, 32 k-points, bands at 3 k-points, spin-polarised): 20 s on 16 vCPUs (AMD EPYC).", "r²SCAN+rVV10 single point with independent-particle optics, 2 runs (10 atoms, 192 k-points, spin-polarised): 17 s (1 k-point for the optics, 26 empty bands) and 81 s (54 empty bands) on 16 vCPUs (AMD EPYC).", "Together these used 31 vCPU-minutes."]}}